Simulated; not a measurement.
{"formula": "ZrPt9Sn2", "space_group": "P4/mmm", "property": "relaxed structure and formation energy", "method": {"name": "r²SCAN", "program": "our DFT code", "known_error": "On alloys and other crystals with few anions or none in our tests, it missed measured formation enthalpies by 0.05 eV per atom and volumes by 1.5% on average. Its competing phases and elements may have used any of our builds. Put on one zero, their energies agreed within 0.13 meV per atom in nine of ten, but about one magnetic run in fifty ended in another state."}, "notes": ["A learned potential took the relaxation's first steps, and DFT finished it. No distortion of lower symmetry was looked for, except any that an order of spins or orbitals brings, so the crystal may be unstable against one.", "The values with spin–orbit coupling rest on a further run, with no atom moved. All the others leave it out. In our tests on six compounds, our DFT code and VASP differed by 0.01 eV per atom on average in the coupling's effect on the formation energy.", "The hull is built from a list of measured and predicted phases of these elements, in the same method. Most of those were relaxed by a learned potential and then loosely by DFT, which in a few left the potential's cell as it was.", "In our tests the cohesive energies of 22 transition metals missed by 0.4 eV per atom on average, and a compound carries its elements' errors in proportion.", "The states at the Fermi level are averaged over about 0.1 eV.", "A label such as Pt1 counts that element's sites, in the structure's order.", "The formation energy is relative to ω-Zr (lower in r²SCAN than its usual form), fcc Pt and grey Sn.", "Our list of phases has no other structure of this formula, so none was compared.", "r²SCAN puts grey tin, the reference for Sn, about 0.1 eV per atom too far below white tin, the metal (against the real difference in Mehl et al., arXiv:2010.07168). So a metal's formation energy can be about 0.1 eV too high for each Sn atom, as our fit to measured intermetallics also finds, with a wide scatter. That changes its energy above the hull only where elemental Sn is a competing phase."], "structure": {"cell": {"a": 4.022, "c": 12.093}, "sites": [["Zr", "1a", 0, 0, 0], ["Pt", "1c", 0.5, 0.5, 0], ["Pt", "2e", 0, 0.5, 0.5], ["Pt", "2h", 0.5, 0.5, 0.333], ["Pt", "4i", 0, 0.5, 0.1638], ["Sn", "2g", 0, 0, 0.3335]], "relaxed_in": "r²SCAN", "before_relaxation": {"source": "a calculated one from the Alexandria database", "space_group": "P4/mmm", "cell": {"a": 4.057, "c": 12.182}, "sites": [["Zr", "1a", 0, 0, 0], ["Pt", "1c", 0.5, 0.5, 0], ["Pt", "2e", 0, 0.5, 0.5], ["Pt", "2h", 0.5, 0.5, 0.3328], ["Pt", "4i", 0, 0.5, 0.1635], ["Sn", "2g", 0, 0, 0.3335]]}}, "values": {"formation_energy_eV_per_atom": -0.641, "energy_above_hull_meV_per_atom": 0, "cohesive_energy_eV_per_atom": 5.92, "band_gap_eV": 0.0, "states_at_fermi_level_per_eV_per_atom": 0.27, "unenhanced_sommerfeld_coefficient_mJ_per_K2_per_mol_of_atoms": 0.63, "density_g_per_cm3": 17.69, "volume_Å3_per_atom": 16.3, "magnetic_order": "none", "formation_energy_with_spin_orbit_eV_per_atom": -0.601, "band_gap_with_spin_orbit_eV": 0.0, "states_at_fermi_level_with_spin_orbit_per_eV_per_atom": 0.28, "dimensions_of_bonding": 3, "is_polar": false, "nearest_neighbours_Å": {"Pt–Pt": 2.82, "Zr–Pt": 2.82, "Pt–Sn": 2.84}, "neighbours": {"Zr": "12 Pt (8 at 2.82 and 4 at 2.84 Å) [cuboctahedron]", "Pt1": "8 Pt at 2.82 Å and 4 Zr at 2.84 Å [cuboctahedron]", "Pt2": "8 Pt (4 at 2.84 and 4 at 2.85 Å) and 4 Sn at 2.85 Å [cuboctahedron]", "Pt3": "4 Sn at 2.84 Å and 8 Pt (4 at 2.85 and 4 at 2.87 Å) [cuboctahedron]", "Pt4": "2 Zr at 2.82 Å, 8 Pt (2 at 2.82, 4 at 2.84 and 2 at 2.87 Å) and 2 Sn at 2.87 Å [cuboctahedron]", "Sn": "12 Pt (4 at 2.84, 4 at 2.85 and 4 at 2.87 Å) [cuboctahedron]"}, "lowest_mixture_of_other_formulas": [{"formula": "ZrPt12Sn3", "space_group": "P4/mmm", "share_of_atoms": 0.667, "formation_energy_eV_per_atom": -0.579, "structure_is_from": "Alexandria"}, {"formula": "ZrPt6Sn", "space_group": "P4/mmm", "share_of_atoms": 0.333, "formation_energy_eV_per_atom": -0.763, "structure_is_from": "Alexandria"}], "energy_above_that_mixture_meV_per_atom": -1}, "notes_on_the_results": {"notes": ["The relaxed crystal is itself among the listed phases, one from Alexandria.", "No lower state came from starting with parallel spins."]}, "run_times": {"relaxation_and_ground_state": ["The learned potential PET-MAD, first guess at the structure, which DFT may not use (12 atoms): 17 s on 4 vCPUs (AMD EPYC).", "Our DFT code, r²SCAN single point, 5 runs (12 atoms): from 10 s (144 k-points, light settings) to 21 s (432 k-points) on 4 vCPUs (AMD EPYC), summing to 87 s.", "Our DFT code, r²SCAN relaxation (12 atoms, 243 k-points, 5 steps): 12 s on 16 vCPUs (AMD EPYC).", "Our DFT code, r²SCAN single point with band energies (12 atoms, 256 k-points, bands at 115 k-points): 12 s on 16 vCPUs (AMD EPYC).", "Our DFT code, r²SCAN single point with density of states (12 atoms, 147 k-points, 1,176-point k-mesh for the density of states): 13 s on 16 vCPUs (AMD EPYC).", "Our DFT code, r²SCAN+SOC single point with density of states (12 atoms, 147 k-points, 1,176-point k-mesh for the density of states): 43 s on 16 vCPUs (AMD EPYC).", "Together these used 28 vCPU-minutes."]}}